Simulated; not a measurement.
{"title": "HCl splitting its H–Cl bond, from starts over In and O, on bare bixbyite In₂O₃(111)", "sort": "an etchant's dissociation", "process": "chemical etching, by neutral molecules or atoms in a vacuum, with no ions, light or solvent", "equation": "the surface + HCl(g) → Cl (on 2 In) + H (on 1 O)", "notation": "A star marks an atom that is bound to the rest of the solid, a dot a dangling bond, and (g) one molecule or atom in the gas.", "surface": "bare bixbyite In₂O₃(111).", "molecules": ["HCl, hydrogen chloride"], "series": [{"series": "A molecule parts over two of the surface's atoms (the proton's relay: none; the surface: bare bixbyite In₂O₃(111); the atoms to which its halves are drawn: In and O)", "what_changes": "the etchant", "here": "HCl"}, {"series": "A molecule parts over two of the surface's atoms (the etchant: HCl; the proton's relay: none; the atoms to which its halves are drawn: a cation and O)", "what_changes": "the surface and its site", "here": "bare bixbyite In₂O₃(111); In and O"}, {"series": "A molecule parts over two of the surface's atoms (the etchant: HCl; the proton's relay: none; the surface: bare bixbyite In₂O₃(111); the atoms to which its halves are drawn: In and O; the earlier steps' gas: HCl)", "what_changes": "the number of earlier steps on that atom", "here": "0"}], "method": {"slab": "The slab was cut from the bulk crystal, with 3 trilayers, of which the lowest is held. Its back is bare and relaxed. For this record DFT relaxed all but the 40 held atoms of the slab's 120 (In₄₈O₇₂), in a periodic cell of 14.32 by 14.32 Å at 120° (1.78 nm²) that is 25 Å high. The cell's sides and the held atoms' places were set beforehand, with our DFT code, another plane-wave PAW code.", "dft": "Plane-wave PAW DFT in VASP 6.6.1, with a cutoff of 500 eV, the Γ point alone, Gaussian smearing of 0.01 eV and a dipole correction. Each gas is one molecule in a box, at the same cutoff. The PAW datasets are VASP's Cl_h, H_GW, In_d and O_GW_new, whose projectors are applied in real space on slabs. Structures were converged on r²SCAN+rVV10's own forces, to 0.03 eV/Å unless a doubt says otherwise, by our optimiser, in which a learned potential only chooses the next point. Each energy is then a single point from a fresh start, with its total moment held at a whole number. Where a closed shell on a slab had orbitals that polarise easily, or a narrow gap, a start with opposed moments was tried too, and a triplet if that won, if the gap was narrow or, in r²SCAN+rVV10, if one atom had filled and empty levels close together. A molecule with a small gap was tried at other total moments. Other methods began from r²SCAN+rVV10's moments, and on a slab kept an open shell's total. The lowest state is given, and that search can miss a lower one. The values in HSE06-D3(BJ), rev-vdW-DF2 and RPBE are such single points on r²SCAN+rVV10's structures, and not those methods' own minima or saddles. RPBE has no dispersion term, so can put a state that dispersion binds, as it does a large adsorbed molecule, far too high. Short launches in RPBE start each run, seed its spins, and print the charges of r²SCAN+rVV10's orbitals, which they then hold still. Their energies and forces, of which VASP can warn, aren't used. HSE06's exact exchange is on VASP's coarser grid (PRECFOCK = Fast), which by an estimate puts about 1% of such cases off by 0.02 to 0.05 eV, or over 10% of a small value.", "search": "Paths were searched with the potential PET-MAD (PET-MAD-S 1.6, learned from r²SCAN without spin), with D3(BJ) added. From 11 choices of reacting atoms it relaxed 80 poses with the bonds half made, tried to climb from 13 of them to saddles, and drove the bonds from 10 other starts, and found 10 paths, repeats included. The choices were of these sorts: over two bonded atoms; over two atoms that aren't bonded. One of the lowest paths was then tried in DFT. A lower path, or another reaction altogether, may exist. Any barrier between the gas and the path's start wasn't searched for in DFT. Beside those counts, a second search from 32 new starts, with another learned potential, offered DFT no further path.", "zero_point_terms": "They are harmonic, from the vibrations of 10 atoms at and around the reacting bonds, with all the others held. DFT's are from central differences of 0.03 Å, which soften the turning of an X–H, so that a free H₂'s or HF's reads up to about 200i cm⁻¹. "}, "known_errors": ["This sort of step hasn't been checked against measurements. Where 17 saddles from the same search were set against experiments, mostly for small molecules on silicon and metals, r²SCAN+rVV10's energy from the gas was off by 0.38 eV on average (70% of their mean size), and too low in 16. These checks, and any counts of repeated searches, are from calculations in our DFT code, another code. The quickest 26 of 28 steps that were searched afresh in both codes had the same sort of outcome, though in one a search found only a part of the path. Their r²SCAN+rVV10 barriers and other energies differed by a mean 0.018 eV (under 2%), and by at most 0.05 eV but for two reaction energies (0.13 and 0.28 eV), whose searches probably found different products. The other 2 weren't compared.", "In a random 44 steps with a whole barrier, a harder search from another seed moved that by a mean 0.04 eV (3%), and lowered no highest saddle by over 0.05 eV, but in two it found only a barrier 0.3 or 0.5 eV (5 or 48%) higher. Of eight with a partial or stray path, it lowered one by 1.05 eV (75% of those barriers' mean). Of 11 with no barrier, it gave a saddle in one. ", "Energies are electronic ones, extrapolated to no smearing, with no zero-point, thermal or entropy terms and no spin–orbit coupling. They hold for this slab and coverage, and the slab's size wasn't varied for this case."], "reacting_bonds": {"mechanism_searched": "The molecule's Cl is drawn towards In, but may end elsewhere. Its H is drawn towards O, but may end elsewhere.", "site_and_mechanism": "over two bonded atoms", "bonds_to_break": ["Cl121–H122"], "pairs_that_the_search_drew_together": ["In103–Cl121", "O118–H122"]}, "outcome": "No barrier was found along this path. DFT followed it downhill to the reacted state. It starts 0.29 eV below the reactants apart, with the gas's nearest atom 2.5 Å from one of the surface's.", "values": [{"quantity": "barrier from the path's start to its end", "definition": "No saddle was found, in r²SCAN+rVV10. The other methods didn't test that.", "eV": {"r²SCAN+rVV10": 0.0}}, {"quantity": "reaction energy", "definition": "The energy of the path's end less that of the reactants apart. It's negative where the step releases energy. The product is the minimum in which this path ends, and may not be the lowest.", "eV": {"r²SCAN+rVV10": -2.8, "HSE06-D3(BJ)": -2.79, "rev-vdW-DF2": -2.46, "RPBE": -1.88}, "agreement": "The slab's 3 methods with dispersion agree on the sign, and span 0.34 eV, or 12% of r²SCAN+rVV10's value. RPBE, without dispersion, has the same sign as r²SCAN+rVV10.", "zero_point_term_to_add_eV": {"r²SCAN+rVV10": 0.15}}], "notes": ["A separate search over sites and conformers found no product of this equation alone that lies more than 0.05 eV below this path's."], "states": {"about": "All of these are r²SCAN+rVV10's, unless a key names another method. An atom's number is its place in the cell, and a bonded neighbour is any atom within about 1.3 times the sum of the covalent radii, which at a saddle can be a mere contact. Energies count from the surface before the step, with any arriving gas far away. Stiff vibrations are the harmonic ones above 1300 cm⁻¹, of the atoms around the reacting bonds alone. A slab's gap and edges are those of the whole thin slab at its k-points, surface states and underside included, so they aren't the material's own. Where a molecule has no bound empty level, its LUMO is a state of its box. The dipole is the whole cell's, and is positive where its positive end is on top. Bader's charges are from VASP's smooth valence density, in basins that critic2 found, and in tests lay up to 0.23 e from those of our DFT code (about 6% of Si's, and 10% of H's). ", "in_order": [{"state": "the surface before the step", "is": "a minimum", "bonded_neighbours_Å": {"In103": "O118 2.11, O83 2.14, O115 2.16, O85 2.16, O88 2.17", "O118": "In103 2.11, In100 2.16, In95 2.16"}, "bader_charges_e": {"In103": 1.86, "O118": -1.22}, "gap_eV": {"r²SCAN+rVV10": 1.39, "HSE06-D3(BJ)": 2.35}, "band_edges_from_the_vacuum_eV": {"r²SCAN+rVV10": {"highest_filled": -6.52, "lowest_empty": -5.13}, "HSE06-D3(BJ)": {"highest_filled": -7.22, "lowest_empty": -4.87}}, "dipole_e_Å": -0.04}, {"state": "the arriving gas", "is": "a molecule of HCl", "lengths_Å": {"Cl121–H122": 1.28}, "stiff_vibrations_per_cm": [2979], "bonded_neighbours_Å": {"Cl121": "H122 1.28", "H122": "Cl121 1.28"}, "bader_charges_e": {"Cl121": -0.3, "H122": 0.3}, "homo_lumo_gap_eV": {"r²SCAN+rVV10": 7.79, "HSE06-D3(BJ)": 8.3}}, {"state": "the path's start", "is": "no minimum, but the point from which DFT's free relaxation began, as the potential's search placed it", "energy_eV": -0.29, "lengths_Å": {"Cl121–H122": 1.29, "In103–Cl121": 4.24, "O118–H122": 2.47}}, {"state": "the path's end", "is": "a minimum", "energy_eV": -2.8, "lengths_Å": {"Cl121–H122": 3.53, "In103–Cl121": 2.65, "O118–H122": 0.97}, "stiff_vibrations_per_cm": [3774], "bonded_neighbours_Å": {"In103": "O88 2.13, O115 2.15, O85 2.15, O83 2.20, O118 2.29, Cl121 2.65", "O118": "H122 0.97, In103 2.29, In100 2.29, In95 2.34", "Cl121": "In103 2.65, In99 2.80", "H122": "O118 0.97"}, "bader_charges_e": {"In103": 1.91, "O118": -1.32, "Cl121": -0.68, "H122": 0.66, "sum over the atoms from the gas": -0.02}, "gap_eV": {"r²SCAN+rVV10": 1.41, "HSE06-D3(BJ)": 2.38}, "dipole_e_Å": -0.01, "other_bonds_since_the_reactants": "In99–Cl121 formed"}]}, "structures": {"about": "Positions in Å of the reacting groups and the atoms that hold them, with the vacuum along +z. The minima and saddles are r²SCAN+rVV10's. The slab is periodic in its plane, so two bonded atoms may be printed a cell apart.", "the path's start": "O83 12.72 0.95 11.92; O85 10.68 -1.71 12.13; O88 9.05 0.69 12.39; In95 12.52 -2.79 12.91; In99 7.05 0.09 12.88; In100 14.33 0.01 13.20; In103 11.06 0.20 13.05; O115 10.91 2.27 13.63; O118 12.55 -0.92 14.05; Cl121 11.71 0.68 17.21; H122 12.36 -0.02 16.34", "the path's end": "O83 12.65 0.87 12.00; O85 10.77 -1.71 12.13; O88 9.06 0.77 12.21; In95 12.52 -2.90 12.77; In99 7.19 0.03 12.96; In100 14.38 0.04 13.08; In103 10.89 0.19 13.12; O115 10.88 2.27 13.66; O118 12.60 -0.98 14.10; Cl121 9.11 -0.79 14.83; H122 12.62 -1.08 15.06"}, "run_times": ["search for the step's paths with the learned potential PET-MAD and D3(BJ) (122 atoms): 1,324 s on 16 vCPUs (Intel Xeon).", "starts for a second search with the learned potential PET-MAD and D3(BJ) (122 atoms): 276 s on 8 vCPUs (AMD EPYC).", "searches for saddles and their ends with a learned potential, and not DFT (122 atoms): 28 s on one shared H100.", "r²SCAN+rVV10 relaxation in VASP, with the learned potential PET-MAD choosing the steps, 3 runs (120 to 122 atoms): 747 to 1,041 s each on 32 vCPUs (AMD EPYC, Intel Xeon).", "r²SCAN+rVV10 single point in VASP, after a rough start in RPBE, 5 runs (120 to 122 atoms): 577 to 1,023 s each on 32 vCPUs (AMD EPYC, Intel Xeon).", "r²SCAN+rVV10 relaxation of a molecule in VASP, with the learned potential PET-MAD choosing the steps (2 atoms): 57 s on 8 vCPUs (AMD EPYC).", "r²SCAN+rVV10 single point of a molecule in VASP, after a rough start in RPBE (2 atoms): 91 s on 8 vCPUs (AMD EPYC).", "r²SCAN+rVV10 search for saddles and their ends in VASP, with the learned potential PET-MAD choosing the steps (122 atoms): 5,695 s on 32 vCPUs (AMD EPYC).", "search for the lowest product with the learned potential PET-MAD and D3(BJ) (122 atoms): 365 s on 16 vCPUs (AMD EPYC).", "rev-vdW-DF2 single point of a molecule in VASP, after a rough start in RPBE (2 atoms): 48 s on 8 vCPUs (AMD EPYC).", "RPBE single point of a molecule in VASP, after a rough start in RPBE (2 atoms): 26 s on 8 vCPUs (AMD EPYC).", "HSE06-D3(BJ) single point of a molecule in VASP, after a rough start in RPBE (2 atoms): 37 s on 8 vCPUs (AMD EPYC).", "rev-vdW-DF2 single point in VASP, after a rough start in RPBE, 2 runs (120 to 122 atoms): 483 to 722 s each on 16 vCPUs (AMD EPYC).", "RPBE single point in VASP, after a rough start in RPBE, 2 runs (120 to 122 atoms): 431 to 631 s each on 16 vCPUs (AMD EPYC).", "HSE06-D3(BJ) single point in VASP, after a rough start in RPBE, 2 runs (120 to 122 atoms): 1,166 to 1,579 s each on 32 vCPUs (AMD EPYC).", "r²SCAN+rVV10 force constants by finite differences in VASP, 2 runs (120 to 122 atoms): 8,527 to 20,881 s each on 32 vCPUs (AMD EPYC).", "r²SCAN+rVV10 force constants by finite differences in VASP (2 atoms): 359 s on 8 vCPUs (AMD EPYC)."]}